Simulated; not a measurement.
{"formula": "Cs2RbIrO6", "space_group": "Fm-3m", "property": "electric field gradients and quadrupole couplings", "method": {"name": "r²SCAN", "program": "dft", "known_error": "In our tests on 74 crystals, 83 quadrupole couplings of various elements lay typically 10% from the measured ones, and within 25% four times in five, though small ones can be far off."}, "notes": ["The gradients are for atoms at rest. Vzz is the tensor's principal value of largest size. A coupling is the size of eQVzz/h, for the isotope's tabulated quadrupole moment Q (Stone, IAEA, INDC(NDS)-0833, 2021).", "Spin–orbit coupling is left out, which can move the gradients at and beside Ir. In our tests it moved some heavy elements' by next to nothing, and Bi's in Bi₂Se₃ by over half."], "caution": "The crystal's structure or ground state is in some doubt; see the notes after the results.", "values": {"sites": {"Cs": {"Vzz_1e21_V_per_m2": 0.0}, "Rb": {"Vzz_1e21_V_per_m2": 0.0}, "Ir": {"Vzz_1e21_V_per_m2": 0.0}, "O": {"Vzz_1e21_V_per_m2": 3.13, "asymmetry": 0.0, "Vzz_axis": "along ⟨100⟩ (towards a neighbouring Ir)", "isotope": "17O", "quadrupole_coupling_size_MHz": 1.94, "highest_NQR_line_MHz": 0.581}}}, "structure": {"cell": {"a": 9.173}, "sites": [["Cs", "8c", 0.25, 0.25, 0.25], ["Rb", "4a", 0, 0, 0], ["Ir", "4b", 0.5, 0.5, 0.5], ["O", "24e", 0.2997, 0, 0]], "relaxed_in": "r²SCAN", "starting_structure": "a calculated one from the Open Quantum Materials Database"}, "ground_state": {"method": "r²SCAN", "program": "dft", "energy_above_hull_meV_per_atom": 66, "magnetic_order": "none"}, "notes_on_the_results": {"notes": ["Among the atoms of O, Vzz lies along 3 different directions.", "By Löwdin's projections, O's p orbital along the axis of Vzz holds 1.57 electrons, and the two across it 1.60 each on average. These counts move charge from anions to cations, so they compare only between sites with like neighbours, and to about 0.03 electron. In our tests an imbalance of under 0.2 electron followed the gradient poorly.", "The remaining notes are on the crystal's structure and ground state.", "In our tests on compounds of Rh, Ir, Pd, Pt or Au with oxygen or a halogen, so narrow a gap in r²SCAN was typically 45 to 65% narrower than HSE06's, which may itself be too wide."]}, "run_times": {"this_property": ["r²SCAN single point with electric field gradients (10 atoms, 6×6×6 k-mesh): 6 s on 4 vCPUs (Intel Xeon).", "r²SCAN single point (10 atoms, 6×6×6 k-mesh): 10 s on 4 vCPUs (Intel Xeon).", "Together these used 64 vCPU-seconds."]}}